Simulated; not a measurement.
{"formula": "La4Mn6O19", "space_group": "I23", "property": "magnetic ground state among collinear orders", "method": {"name": "r²SCAN+U (U = 1.7 eV on Mn)", "program": "dft", "known_error": "On oxides and halides with a U in our tests, it told rightly whether a magnet has a net moment or is an antiferromagnet in 158 of 184, missed measured ordered moments by 0.3 μB on average, and gave an order to 10 of 11 that really have none. Its competing phases and elements may have used any of our builds. Put on one zero, their energies agreed within 0.13 meV per atom in nine of ten, but about one magnetic run in fifty ended in another state."}, "notes": ["The moments are spins alone, and a site's is that within a sphere whose radius is about 0.4 of its atom's shortest bond.", "A label such as O2 counts that element's sites, in the structure's order.", "The polarisation is averaged over about 0.1 eV."], "caution": "Some of these results are doubtful; see the notes after them.", "values": {"magnetic_order": "ferromagnetic", "kind_of_order_is_decided_in_this_method": true, "net_moment_μB_per_formula_unit": 16.0, "magnetisation_T": 0.55, "site_moments_μB": {"Mn": 2.62, "O2": -0.14, "O3": -0.1}, "spin_polarisation_at_fermi_level_percent": 100, "whole_band_gap_of_the_insulating_spin_eV": 2.77, "list_of_orders": [{"order": "parallel spins", "energy_meV_per_magnetic_atom": 0}, {"order": "spins opposed in none of the Mn–Mn pairs at 2.79 Å, 1/3 at 3.30 Å and none at 5.99 Å", "energy_meV_per_magnetic_atom": 32}, {"order": "spins opposed in 1/3 of the Mn–Mn pairs at 2.79 Å, half at 3.30 Å and none at 5.99 Å", "energy_meV_per_magnetic_atom": 42}, {"order": "spins opposed in none of the Mn–Mn pairs at 2.79 Å, 2/3 at 3.30 Å and none at 5.99 Å", "energy_meV_per_magnetic_atom": 48}, {"order": "spins opposed in all of the Mn–Mn pairs at 2.79 Å, half at 3.30 Å and 1/3 at 5.99 Å", "energy_meV_per_magnetic_atom": 50}]}, "structure": {"cell": {"a": 8.781}, "sites": [["La", "8c", 0.1642, 0.1642, 0.1642], ["Mn", "12e", 0.3411, 0.5, 0], ["O", "2a", 0, 0, 0], ["O", "12d", 0.3555, 0, 0], ["O", "24f", 0.0357, 0.3322, 0.7125]], "relaxed_in": "r²SCAN+U (U = 1.7 eV on Mn)", "starting_structure": "a guess, made by putting other elements into another crystal's structure, and relaxing or resizing it with learned potentials"}, "ground_state": {"method": "r²SCAN+U", "program": "dft", "energy_above_hull_meV_per_atom": 0}, "notes_on_the_results": {"notes": ["By their coarse meshes of k-points, the list's energies can be several meV off.", "This is the lowest state found from 18 collinear starts. The list's distances and energies, per Mn, are from rougher runs with fewer k-points, on the structure relaxed from parallel spins. With the two compared states relaxed and with the full k-points, the best other state lies 30 meV per Mn higher. The list leaves out further states, from +50 up.", "The electrons with a U may settle in several states, and this is the lowest that a search found in this cell.", "The ground state's Fermi level lies about 0.1 eV below a gap of about 2.1 eV, with 2 holes between them for every 29 atoms. It is a half-metal, with its gap in the minority spin.", "The crystal comes out as a metal with its U, which suits insulators: a U favours moments, and an order of charges or orbitals that would open a gap can be missed."]}}